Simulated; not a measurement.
{"formula": "HfVRhAl", "space_group": "F-43m", "property": "relaxed structure and formation energy", "method": {"name": "r²SCAN", "program": "dft", "known_error": "On alloys and other crystals with few anions or none in our tests, it missed measured formation enthalpies by 0.05 eV per atom and volumes by 1.5% on average. Its competing phases and elements may have used any of our builds. Put on one zero, their energies agreed within 0.13 meV per atom in nine of ten, but about one magnetic run in fifty ended in another state."}, "notes": ["A learned potential took the relaxation's first steps, and DFT finished it. No distortion of lower symmetry was looked for, except any that an order of spins or orbitals brings, so the crystal may be unstable against one.", "The values with spin–orbit coupling rest on a further run, with no atom moved and the spins started along c. All the others leave it out.", "The hull is built from a list of measured and predicted phases of these elements, in the same method. Most of those were relaxed by a learned potential and then loosely by DFT, which in a few left the potential's cell as it was.", "In our tests the cohesive energies of 22 transition metals missed by 0.4 eV per atom on average, and a compound carries its elements' errors in proportion.", "Our list of phases has no other structure of this formula, so none was compared.", "In an intermetallic compound, boride, carbide or silicide of a transition metal, the gap in r²SCAN can be too wide as well as too narrow.", "r²SCAN can choose the wrong magnetic order, or give one to a crystal that really has none."], "values": {"formation_energy_eV_per_atom": -0.75, "energy_above_hull_meV_per_atom": 0, "cohesive_energy_eV_per_atom": 5.77, "band_gap_eV": 0.54, "gap_is_direct": false, "least_direct_gap_eV": 0.72, "density_g_per_cm3": 9.43, "volume_Å3_per_atom": 15.83, "magnetic_order": "ferromagnetic", "kind_of_order_is_decided_in_this_method": true, "net_moment_μB_per_formula_unit": 3.0, "formation_energy_with_spin_orbit_eV_per_atom": -0.753, "band_gap_with_spin_orbit_eV": 0.55, "dimensions_of_bonding": 3, "is_polar": false, "nearest_neighbours_Å": {"Hf–Rh": 2.74, "Hf–V": 2.74, "V–Al": 2.74}, "neighbours": {"Hf": "4 V at 2.74 Å, 4 Rh at 2.74 Å and 6 Al at 3.16 Å", "V": "4 Al at 2.74 Å, 4 Hf at 2.74 Å and 6 Rh at 3.16 Å", "Rh": "4 Hf at 2.74 Å, 4 Al at 2.74 Å and 6 V at 3.16 Å", "Al": "4 V at 2.74 Å, 4 Rh at 2.74 Å and 6 Hf at 3.16 Å"}, "lowest_mixture_of_other_formulas": [{"formula": "HfRhAl", "space_group": "Pnma", "share_of_atoms": 0.5, "formation_energy_eV_per_atom": -0.913, "structure_is_from": "our own calculations"}, {"formula": "V3Al", "space_group": "Fm-3m", "share_of_atoms": 0.333, "formation_energy_eV_per_atom": -0.278, "structure_is_from": "our own calculations"}, {"formula": "HfRh", "space_group": "Cmcm", "share_of_atoms": 0.167, "formation_energy_eV_per_atom": -0.946, "structure_is_by_analogy": true}], "energy_above_that_mixture_meV_per_atom": -44}, "structure": {"cell": {"a": 6.327}, "sites": [["Hf", "4a", 0, 0, 0], ["V", "4c", 0.25, 0.25, 0.25], ["Rh", "4d", 0.75, 0.75, 0.75], ["Al", "4b", 0.5, 0.5, 0.5]], "relaxed_in": "r²SCAN", "before_relaxation": {"source": "a calculated one from the Alexandria database", "space_group": "F-43m", "cell": {"a": 6.351}, "sites": [["Hf", "4a", 0, 0, 0], ["V", "4c", 0.25, 0.25, 0.25], ["Rh", "4d", 0.75, 0.75, 0.75], ["Al", "4b", 0.5, 0.5, 0.5]]}}, "notes_on_the_results": {"notes": ["The formation energy is relative to hcp Hf, bcc V, fcc Rh and fcc Al.", "The band gap is indirect, from Γ to X. Both edges of the gap belong to the majority spin. The least direct gap within one spin lies at Γ."]}, "run_times": {"relaxation_and_ground_state": ["The learned potential PET-OMat, first guess at the structure, which DFT may not use (4 atoms): 10 s on 4 vCPUs (AMD EPYC).", "r²SCAN single point, 11 runs: from 5 s (4 atoms, 6×6×6 k-mesh, light settings) to 25 s (16 atoms, 64 k-points, spin-polarised, light settings) on 4 vCPUs (AMD EPYC), summing to 2.3 min.", "r²SCAN relaxation (4 atoms, 7×7×7 k-mesh, spin-polarised, 4 steps): 11 s on 4 vCPUs (AMD EPYC).", "r²SCAN relaxation (8 atoms, 338 k-points, spin-polarised, 4 steps): 9 s on 16 vCPUs (AMD EPYC).", "r²SCAN single point with band energies, 3 runs (4 atoms, spin-polarised): from 7 s (6×6×6 k-mesh, bands at 13 k-points) to 13 s (9×9×9 k-mesh, bands at 74 k-points) on 4 vCPUs (AMD EPYC), summing to 28 s.", "r²SCAN+SOC single point with band energies (4 atoms, 6×6×6 k-mesh, bands at 13 k-points): 16 s on 4 vCPUs (AMD EPYC).", "Together these used 16 vCPU-minutes."]}}